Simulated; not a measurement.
{"formula": "LaNiPd", "space_group": "P-6m2", "property": "optical response and colour of a metal", "method": {"name": "r²SCAN", "program": "dft", "known_error": "In our tests on 21 metals, its reflectance near 633 nm missed the measured one by 4 percentage points in the median, but by 19 to 28 in copper, TiN and AuAl₂, and in an earlier test by 38 in VN."}, "notes": ["The spectrum is that of independent particles, without local fields or spin–orbit coupling. The free electrons' damping isn't calculated, but taken as 0.1 eV. The transitions between bands are smeared by 0.1 eV, and their lifetimes, which would smooth peaks and dips, are left out.", "A reflectance is a flat surface's at normal incidence, and the colour is that of its mirror reflection in daylight. They and ε are means over polarisations. The film is free-standing and has that mean ε, and the sunlight is AM1.5G. The sphere is far smaller than the wavelength, and a value for a range is a mean over photon energy.", "These are the figures of the magnetic order that is given, and can change much with that order. The plasma energy and colour can be far off if the moments are false. r²SCAN misplaces the f levels of La, so the transitions from or to them are unreliable.", "The lowest plasmon is taken as the first energy at which ε₁ rises through zero with an ε₂ under 2, or under 5 if that zero is sharp. The strongest peak of energy loss can lie far higher. Over 8 eV ε₁ often grazes zero, so the plasmon can be many eV wide, and another zero could have counted. Its energy hasn't been tested against measurement."], "caution": "The crystal's structure or ground state is in some doubt; see the notes after the results.", "values": {"unscreened_plasma_energy_of_free_electrons_eV": 3.15, "polarisation_of_plasmon_and_onset": "none, as they are those of the mean ε", "lowest_plasmon_eV": 8.95, "interband_onset_eV": null, "reflectance_percent": {"450 nm": 55, "550 nm": 56, "633 nm": 56, "650 nm": 56}, "permittivity_at_633_nm": {"ε1": 1.2, "ε2": 25}, "interband_ε2": {"0.5 eV": 35, "0.75 eV": 26, "1 eV": 27, "1.25 eV": 28, "1.5 eV": 28, "2 eV": 24, "3 eV": 14, "5 eV": 7.4}, "colour_CIELAB": {"L*": 79, "a*": 1, "b*": 1, "C*": 1}, "sunlight_absorbed_by_an_opaque_piece_percent": 44, "daylight_through_a_10_nm_film_percent": 21, "width_of_hyperbolic_range_eV": 0.0, "absorption_of_a_small_sphere_in_water_um2_per_um3": {"400 to 700 nm": 13, "700 to 1350 nm": 4.4}, "mean_interband_ε2_from_800_to_2500_nm": 28}, "structure": {"cell": {"a": 4.266, "c": 4}, "sites": [["La", "1a", 0, 0, 0], ["Ni", "1d", "1/3", "2/3", 0.5], ["Pd", "1f", "2/3", "1/3", 0.5]], "relaxed_in": "r²SCAN", "starting_structure": "a calculated one from the Alexandria database"}, "ground_state": {"method": "r²SCAN", "program": "dft", "energy_above_hull_meV_per_atom": 99, "magnetic_order": "antiferromagnetic", "kind_of_order_is_decided_in_this_method": false}, "notes_on_the_results": {"notes": ["The free electrons' plasma energy is 3.15 eV (3.1 across c and 3.2 along c). The mean ε₁ first rises through zero at 0.65 eV, but with an ε₂ of 29 that is too damped to count as a plasmon. The lowest zero that is sharp, or has little loss, is the plasmon at 8.95 eV.", "The mean ε₂ of the transitions between bands is already over 1 at 0.3 eV, the lowest energy that is looked at, so no onset is given. A clear window, in which it stays under 1 just above the plasmon, is looked for only where the plasmon lies under 5 eV.", "At 633 nm, by axis, ε is −1.5 + 29i across c and 6.4 + 17i along c. Depending on the polarisation, it reflects 60% across c and 47% along c, a contrast of 13 points.", "The absorption of a small sphere of it in water has no strong, clear peak between 0.5 and 5 eV, but rises to 76 μm² per μm³ by 5 eV. The sphere's plasmon needs ε₁ near −3.5 and a small ε₂.", "From 1.88 eV to 2.88 eV, ε₁ is negative for one polarisation and positive for another, and that is the widest of several such stretches. But to count as hyperbolic it has to be larger in size than ε₂ in both, and no such range is 0.05 eV wide. Within that stretch it comes nearest at 2.24 eV, where ε is −5.6 + 21i across c and 5.4 + 17i along c.", "The remaining notes are on the crystal's structure and ground state.", "The magnetic order is undecided, since the lowest states are too close to rank with confidence. DFT often gives a metal weak moments that the real one lacks, so this one's may not be real."]}, "run_times": {"this_property": ["r²SCAN single point with independent-particle optics (6 atoms, 2,304 k-points, 130 bands, k·p interpolation between the k-points, spin-polarised): 2.4 min on 16 vCPUs (Intel Xeon)."]}}